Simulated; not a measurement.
{"formula": "Ba2Ag2TeSe2", "space_group": "C2/m", "property": "spin–orbit splittings at the band edges", "method": {"name": "r²SCAN with spin–orbit coupling", "program": "dft", "known_error": "In our tests on 11 semiconductors with no atom heavier than tellurium, r²SCAN's split-off energies were typically 5% under the measured ones (in Carrier and Wei, arXiv:cond-mat/0403409), while its gaps are usually too narrow, and its spin splittings have had only one test against measurement (Sakano et al., arXiv:1205.3005)."}, "notes": ["The bands, and so the gap, were made self-consistent with spin–orbit coupling, with no atom moved.", "The crystal has an inversion, which with time reversal keeps every level twofold, so no band's spins are split.", "The remaining notes are on the crystal's structure and ground state.", "r²SCAN+rVV10 puts Cu's and Ag's filled d levels too high, so such a compound's gap is typically 0.6 to 1.1 eV too narrow, and can close.", "With spin–orbit coupling a gap in r²SCAN+rVV10 is usually too narrow, so it needn't be nearer the real one than the gap without."], "caution": "Some of these results are doubtful; see the notes after them.", "values": {"r²SCAN_gap_without_the_coupling_eV": 1.29, "r²SCAN_gap_with_the_coupling_eV": 1.18, "valence_top_at": "Γ", "conduction_bottom_at": "Γ", "valence_spin_splitting_meV": 0, "valence_spin_splitting_coefficient_α_eV_Å": 0, "conduction_spin_splitting_meV": 0, "conduction_spin_splitting_coefficient_α_eV_Å": 0}, "structure": {"cell": {"a": 15.677, "b": 4.638, "c": 6.456, "beta": 109.03}, "sites": [["Ag", "4i", 0.0894, 0, 0.6792], ["Ba", "4i", 0.3338, 0, 0.8123], ["Te", "2a", 0, 0, 0], ["Se", "4i", 0.3255, 0, 0.3102]], "relaxed_in": "r²SCAN+rVV10", "starting_structure": "a calculated one from the Alexandria database"}, "ground_state": {"method": "r²SCAN+rVV10", "program": "dft", "energy_above_hull_meV_per_atom": 108, "magnetic_order": "none"}, "notes_on_the_results": {"notes": ["Without the coupling, the valence edge at Γ has three levels within 648 meV. With it, the second pair of levels there lies 205 meV lower than the first, and the third 836 meV lower. The closest fit to one threefold level has a split-off energy of 438 meV. That doesn't count as a value, since levels so far apart may be unrelated, and fit by chance.", "Without the coupling, the conduction edge isn't a threefold level that lies clear of the other bands, so it gets no split-off energy."]}, "run_times": {"this_property": ["r²SCAN single point, 2 runs (7 atoms): 7 s (48 k-points) and 14 s (200 k-points) on 4 vCPUs (AMD EPYC).", "r²SCAN single point with band energies, 4 runs (7 atoms, 48 k-points): from 9 s (bands at 11 k-points) to 18 s (bands at 104 k-points) on 4 vCPUs (AMD EPYC), summing to 49 s.", "r²SCAN+SOC single point with band energies (7 atoms, 48 k-points, with a search for the band edges over many further k-points): 15 s on 16 vCPUs (AMD EPYC).", "Together these used 8.7 vCPU-minutes."]}}